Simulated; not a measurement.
{"step": "Co(CH2CHCH2)(CO)3* → Co(CH2CHCH)(CO)3* + H*", "covered_by": "I*, 9 in the cell, or 6.1 a nm²", "face": "CoSi₂(111)", "about": "Part of a network of reactions for the thermal atomic layer deposition of CoSi2 on itself. The slab was cut from the crystal at rev-vdW-DF2's lattice (a = 5.349 Å), and is 10.7 Å thick, with its lowest 50% of atoms held and Si outermost. In rev-vdW-DF2 it had the lowest surface energy of 18 endings of 9 low-index faces that aren't polar, each in its smallest cell, at chemical potentials midway between those of the film's equilibria with its two neighbouring solids. In rev-vdW-DF2's tests of this slab with Cl, CO and an adatom, a finer k-mesh than the energies' moved an energy of adsorption by up to 0.02 eV (1.6%), a wider cell (where the site was the same) by 0.01 eV (1.2%), and more held layers by 0.09 eV (7.5%), where the percentages are of those energies' mean size.", "method": "Plane-wave PAW DFT in our DFT code. rev-vdW-DF2 made the structures and vibrations, from starts that learned potentials proposed, and r²SCAN+rVV10, optB88-vdW and RPBE are single points on those structures. optB88-vdW is close kin to rev-vdW-DF2, so their agreement shows little. RPBE has no dispersion, so it binds large fragments too weakly, to the slab and to each other. A star marks what is adsorbed. Energies are electronic, with no zero-point energy unless they say so. PET-MAD ran with D3 dispersion. The slab is Co48Si96, with its lowest 72 atoms held, in a cell of 1.49 nm² by 30 Å, with a dipole correction. Its k-mesh is 2×2 shifted for structures and 3×3 shifted for energies, which are extrapolated from a Gaussian smearing of 0.2 eV. Each energy had a search for lower electronic states. rev-vdW-DF2's also tested for a magnet, and the other methods have spin only where it found one. In a bond or a structure the slab's atoms are marked (s) and the layer's (l), and z is from the slab's highest atom under the layer alone. Atoms count as bonded within 1.22 times the sum of their covalent radii plus 0.1 Å, and hollows of different stacking aren't told apart. Wavenumbers are with the slab held still, so by the reduced mass the stretch of a bond to one of its atoms is too low, by up to about half where that atom is much the lighter. The layer is held still too, so the stretch of a heavy atom's bond to one of its light atoms can be several times too low. The layer's copies are spectators, and whatever the equation names is added to them. Every structure has that same count, which stay whole on the slab but are arranged anew, and its energy is taken against the layer alone, as its own search arranged it, which needn't be the lowest way. What is added can squeeze the spectators into the rest of a small cell, which can cost more than on a wide face at this coverage. Only a metal atom that is added, bare or in a complex, may bond to spectators, and not if one of its ligands is their like. Any other bond to one counts as another species, and so as another step. Whether such a layer would form, or last at a process's temperature, isn't tested here. Each reactant and product is at its lowest found, in a cell of its own with the whole layer. But Co(CH2CHCH2)(CO)3* was sought by landing the free molecule, so a lower form may lie behind a barrier. A path may pass through such a form, and the values still count from the given one.", "the_layer_alone_in_rev-vdW-DF2": {"copies_by_their_bonds": {"I to 1 Co and 1 Si": 3, "I to 1 Si": 3, "I to 1 Co and 2 Si": 3}}, "search": "The learned potential PET-MAD began 18 scans and 40 guesses with the bonds half made, tried tops in 64 further arrangements of the spectators, and refined the lowest. Another search began from a low pose of Co(CH2CHCH2)(CO)3* that DFT had relaxed. DFT tried only the lowest few paths, and a lower one may exist. Moves between sites, of the spectators too, are taken to be faster than the step.", "known_errors": ["Against 15 barriers of small molecules on Ru, Rh, Ir and NiAl, derived from measurements (three are those of functionals that match molecular beams, one of them RPBE), the mean absolute error was 0.41 eV (46% of the mean size) in rev-vdW-DF2, 0.50 (55%) in r²SCAN+rVV10, 0.35 (39%) in optB88-vdW and 0.16 (18%) in RPBE. On average rev-vdW-DF2 put the 7 from the gas 0.56 eV (77%) too low, the 5 splittings on the surface 0.29 eV (31%) too low and the 3 recombinations 0.28 eV (22%) too high. In rev-vdW-DF2, 29 differences between them of over 0.2 eV (0.87 on average) were 58% off, and 86% had the right sign. So rev-vdW-DF2 missed our pass mark (0.2 eV and 25%, with differences under 50% off and 85% right in sign). RPBE met it. Trends between faces are barely tested. No measured case had a halogen, a precursor or a large ligand, or was on Mo or a silicide.", "In all 26 whole reactions that were checked against tabulated enthalpies (of metal halides, carbonyls and RuO₄), all four methods put the way from the gaseous precursor to the film too far uphill, by a mean 1.6 to 1.9 eV a molecule (47% to 57% of the mean size). Their spread doesn't show this error, and how it's shared among the steps is unknown.", "That check is of clean faces. Among spectators only two values were checked, water's binding among O on Ru and CO's barrier to burning among O on Rh (with 0.44 of a layer, against the measured 0.5), and the mean absolute error was 0.18 eV (20% of the mean size) in rev-vdW-DF2, 0.33 (37%) in r²SCAN+rVV10, 0.18 (21%) in optB88-vdW and 0.27 (30%) in RPBE. These are too few for a pass.", "A lower arrangement may exist. A fragment that is no step's reactant has seldom had such a start.", "Of 161 random states and tops on covered faces, a search twice as long from another seed found one lower by over 0.1 eV for 29 (18%), by 1.12 eV at most, and only a higher one for 25. It found one for 1 of the 2 that had none.", "In 14 random cases with no spin in the narrower cells, VASP's r²SCAN+rVV10 gave the saddles' heights over their two ends within 0.008 eV of this program's on average (1.0% of their mean size), and 0.04 eV at worst."], "outcome": "The top is a saddle that was converged on DFT's forces, with a negative curvature along its mode. DFT relaxations from its two sides gave the structures before and after it. Those could stop at 0.05 eV/Å, so either may be a shelf and no true minimum.", "top_above_the_reactants_eV": {"covered": {"rev-vdW-DF2": 1.52, "r²SCAN+rVV10": 1.14, "optB88-vdW": 1.83, "RPBE": 2.83, "range": "1.69 eV, 92% of their mean size (0.69 eV without RPBE)"}, "clean": {"rev-vdW-DF2": -0.02, "r²SCAN+rVV10": -0.35, "optB88-vdW": 0.23, "RPBE": 0.8}}, "top_above_the_free_molecule_eV": {"covered": {"rev-vdW-DF2": 1.07, "r²SCAN+rVV10": 0.63, "optB88-vdW": 1.24, "RPBE": 3.01, "range": "2.38 eV, 160% of their mean size (0.61 eV without RPBE)", "signs": "agree"}, "clean": {"rev-vdW-DF2": -0.58, "r²SCAN+rVV10": -0.97, "optB88-vdW": -0.45, "RPBE": 1.09}}, "rise_of_the_top_from_the_clean_face_eV": {"rev-vdW-DF2": 1.65, "r²SCAN+rVV10": 1.6, "optB88-vdW": 1.69, "RPBE": 1.92, "range": "0.32 eV, 19% of their mean size (0.09 eV without RPBE)", "signs": "agree"}, "rates": {"about": "By transition-state theory, at kT/h over the highest in free energy of the top and the two sides, with no tunnelling, diffusion or count of equivalent paths. Where two fragments meet, a constant is per site, and is to be multiplied by both coverages. The adsorbate's atoms vibrate harmonically on a rigid slab, with imaginary modes and those under 50 cm⁻¹ raised to that, which understates the entropy of what is loosely bound. They leave out the layer's own vibrations and the entropy of its arrangements. The products apart have no energy here, so no rise to them is counted.", "°C": [200, 300, 400], "forward": {"rev-vdW-DF2_zero_point_change_to_the_top_eV": -0.2, "rev-vdW-DF2_prefactor_over_the_top_at_300_°C_per_s": "1.5e+12", "log10_rate_constant_per_s": {"rev-vdW-DF2": [-1.9, 0.6, 2.4], "r²SCAN+rVV10": [2.1, 3.9, 5.2], "optB88-vdW": [-5.3, -2.2, 0.0], "RPBE": [-15.9, -10.9, -7.5], "range": [18.0, 14.8, 12.7], "range_without_RPBE": [7.4, 6.1, 5.2]}}, "from_the_gas": {"about": "Of an ideal gas that is trapped at every collision, and then either leaves or takes this step, on 15 sites a nm². It assumes a free way to where the path begins, which may be a ready hole in the layer, so the real chance may be orders of magnitude lower.", "collisions_per_site_and_s_at_10_Pa": [6000.0, 5400.0, 5000.0], "log10_chance_per_collision_if_the_way_in_is_free": {"rev-vdW-DF2": [-15.0, -13.1, -11.8], "r²SCAN+rVV10": [-10.3, -9.3, -8.5], "optB88-vdW": [-16.8, -14.6, -13.0], "RPBE": [-35.6, -30.2, -26.3], "range": [25.3, 20.9, 17.8], "range_without_RPBE": [6.5, 5.3, 4.5]}}}, "in_rev-vdW-DF2": {"apart": {"Co(CH2CHCH2)(CO)3*": "it lies clear of the slab"}, "along_the_path": {"before": {"eV_against_the_top_on_the_structures_mesh": -0.75, "parting_C7–H9_Å": 1.1, "bonded": "C to 1 Si"}, "top": {"eV_against_the_top_on_the_structures_mesh": 0.0, "parting_C7–H9_Å": 1.38, "bonded": "C to 1 Si; H to 1 Co"}, "after": {"eV_against_the_top_on_the_structures_mesh": -0.65, "parting_C7–H9_Å": 2.58, "bonded": "C to 1 Si; H to 1 Co and 1 Si"}}, "at_the_top": {"bonds_to_the_slab_Å": {"C7–Si(s)": [1.89], "H9–Co(s)": [1.73]}, "own_bonds_Å": {"Co1–C2": 2.04, "Co1–C5": 2.09, "C2–C5": 1.42, "C5–C7": 1.44, "C7–H9": 1.38, "Co1–C10": 1.76, "C10–O11": 1.16, "Co1–C12": 1.78, "C12–O13": 1.16, "Co1–C14": 1.76, "C14–O15": 1.16}, "bader_charge_e": -0.9, "bader_charges_e": {"Co1": 0.64, "C2": -0.13, "C5": -0.09, "C7": -0.72, "C10": 0.9, "O11": -1.13, "C12": 0.89, "O13": -1.14, "C14": 0.88, "O15": -1.15}, "work_function_eV": {"the_layer_alone": 4.74, "with_it": 4.95}, "wavenumbers_cm-1": "504i 19 28 41 49 54 61 80 92 108 123 228 271 319 328 389 394 426 469 483 495 514 529 547 563 621 723 792 884 932 960 1005 1098 1172 1184 1207 1385 1455 1942 1957 1997 2974 3015 3019 3098", "to_the_nearest_spectators_Å": ["H8–I(l) 2.69", "O15–I(l) 3.29", "C2–I(l) 3.48"], "structure_Å": "Co1 0.00 0.00 4.37; C2 0.21 -1.95 3.81; H3 -0.75 -2.49 3.86; H4 1.03 -2.45 4.33; C5 0.49 -1.13 2.69; H6 1.53 -1.00 2.37; C7 -0.54 -0.69 1.79; H8 -1.54 -0.54 2.23; H9 -0.96 -1.78 1.05; C10 -1.12 -0.57 5.61; O11 -1.82 -0.96 6.44; C12 1.67 0.39 4.85; O13 2.73 0.70 5.20; C14 -0.68 1.62 4.21; O15 -1.18 2.66 4.24; Si(s) -0.25 0.11 0.10; Co(s) -1.42 -1.94 -0.61; I(l) -4.22 -0.59 2.06; I(l) -1.09 5.07 2.01; I(l) 2.09 -4.27 2.02"}}, "notes": ["The two faces' tops are bound in unlike ways, so their difference includes a change of path.", "Where a top lies below the reactants or the products, the barrier is only the rise to the higher of those.", "In RPBE the reactant lies above the free molecule at this structure, so barriers and rates from that state mean little there."], "run_times": ["a search for a fragment's layers with the learned potential PET-MAD (158 atoms): 3,680 s on 16 vCPUs (AMD EPYC).", "anneals by molecular dynamics, and relaxations with a learned potential, and not DFT (153 atoms): 101 s on one shared H100.", "relaxations with a learned potential, and not DFT (153 atoms): 2 s on one shared H100.", "rev-vdW-DF2 relaxation of a slab in our DFT code, 5 runs (153 atoms): 112 to 397 s each on 16 vCPUs (AMD EPYC, Intel Xeon).", "rev-vdW-DF2 single point on a slab in our DFT code, with a search for lower electronic states, 3 runs (153 atoms): 87 to 1,622 s each on 16 vCPUs (AMD EPYC, Intel Xeon).", "a search for a fragment's poses with the learned potential PET-MAD (159 atoms): 2,189 s on 16 vCPUs (AMD EPYC).", "a search for a step's saddles with the learned potential PET-MAD, 3 runs (159 to 168 atoms): 3,452 to 4,545 s each on 16 vCPUs (AMD EPYC, Intel Xeon).", "a search for a fragment's poses among spectators with the learned potential PET-MAD (168 atoms): 2,351 s on 16 vCPUs (Intel Xeon).", "rev-vdW-DF2 search for a saddle and its ends in our DFT code, with the learned potential PET-MAD choosing the steps, 2 runs (168 atoms): 7,204 to 7,428 s each on 16 vCPUs (Intel Xeon).", "r²SCAN+rVV10 single point on a slab in our DFT code, with a search for lower electronic states, 2 runs (153 to 168 atoms): 370 to 1,395 s each on 16 vCPUs (AMD EPYC, Intel Xeon).", "optB88-vdW single point on a slab in our DFT code, with a search for lower electronic states, 2 runs (153 to 168 atoms): 306 to 482 s each on 16 vCPUs (Intel Xeon).", "RPBE single point on a slab in our DFT code, with a search for lower electronic states, 2 runs (153 to 168 atoms): 119 to 132 s each on 16 vCPUs (AMD EPYC, Intel Xeon).", "rev-vdW-DF2 single point on a slab in our DFT code, with a search for lower electronic states (168 atoms): 364 s on 32 vCPUs (AMD EPYC).", "a run of our DFT code that needed more memory, 3 runs (168 atoms): 256 to 930 s each on 16 vCPUs (AMD EPYC, Intel Xeon).", "rev-vdW-DF2 force constants of an adsorbate by finite differences in our DFT code, 3 runs (168 atoms): 861 to 1,114 s each on 32 vCPUs (AMD EPYC)."]}